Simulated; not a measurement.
{"formula": "LiLa2TaO6", "space_group": "P2_1/c", "property": "effective masses", "method": {"name": "r²SCAN without spin–orbit coupling or phonons, as the bare bands' conductivity masses, averaged over each edge's carriers at 300 K", "program": "The DFT code and BoltzTraP2 26.3.1", "known_error": "We have no test on bands as narrow as its holes', whose masses depend strongly on the functional, and whose real carriers often hop as small polarons, while in our tests the electrons' masses of 12 semiconductors were 8% off HSE06's."}, "notes": ["A carrier's mass is the harmonic mean over directions.", "The distance to the next band is the least at one k-point, among the states within 0.1 eV of the edge.", "Coordinates of k are in the reciprocal axes of the conventional cell.", "The remaining notes are on the crystal's structure and ground state.", "In a wide-gap oxide of Ti, V, Nb, Ta, Mo or W, the gap in r²SCAN is typically 0 to 15% below the measured edge of absorption, by our tests."], "caution": "Some of these results are doubtful; see the notes after them.", "structure": {"cell": {"a": 5.625, "b": 5.774, "c": 9.723, "beta": 125.03}, "sites": [["Li", "2a", 0, 0, 0], ["La", "4e", 0.2378, 0.0498, 0.7481], ["Ta", "2d", 0.5, 0, 0.5], ["O", "4e", 0.1684, 0.1905, 0.454], ["O", "4e", 0.26, 0.7163, 0.4478], ["O", "4e", 0.354, 0.0313, 0.2602]], "relaxed_in": "r²SCAN", "starting_structure": "a calculated one from the Open Quantum Materials Database"}, "values": {"electron_mass_mₑ": 2.9, "electron_masses_by_direction_mₑ": {"along b": 1.6, "at 9° from the normal to the ab plane": 3.6, "at 9° from a": 7.4}, "electron_density_of_states_mass_mₑ": 3.1, "effective_density_of_conduction_states_at_300_K_per_cm3": 1.4e+20, "conduction_bottom_at": "Γ", "distance_to_the_next_conduction_band_eV": 0.0, "hole_mass_mₑ": 4.3, "hole_masses_by_direction_mₑ": {"at 16° from c": 3.1, "along b": 4.5, "at 16° from the normal to the bc plane": 6.4}, "hole_density_of_states_mass_mₑ": 12, "effective_density_of_valence_states_at_300_K_per_cm3": 1e+21, "valence_top_at": "near k = (0, 0.47, 0)", "distance_to_the_next_valence_band_eV": 0.0}, "ground_state": {"method": "r²SCAN", "program": "dft", "energy_above_hull_meV_per_atom": 3, "magnetic_order": "none"}, "notes_on_the_results": {"notes": ["HSE06 puts the conduction bottom at zone-boundary point k = (0.5, 0, 0), so the electrons' masses may differ from these."]}, "run_times": {"this_property": ["r²SCAN single point with band energies, 5 runs (20 atoms, 36 k-points): from 10 s (bands at 63 k-points) to 34 s (bands at 320 k-points) on 16 vCPUs (AMD EPYC), summing to 1.8 min.", "r²SCAN single point with band energies, 2 runs (20 atoms, 36 k-points): 11 s (bands at 1 k-point) and 14 s (bands at 9 k-points) on 4 vCPUs (AMD EPYC).", "BoltzTraP2, band interpolation and Boltzmann transport (20 atoms, 11 bands, 592 irreducible k-points): 27 s on 4 vCPUs (Intel Xeon).", "Together these used 32 vCPU-minutes."]}}